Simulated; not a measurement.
{"formula": "Cr2VTe6", "space_group": "C2/m", "property": "relaxed structure and formation energy", "method": {"name": "r²SCAN+rVV10", "program": "dft", "known_error": "On layered crystals in our tests, it missed measured formation enthalpies by 0.08 eV per atom and volumes by 1.9% on average. Its competing phases and elements may have used any of our builds. Put on one zero, their energies agreed within 0.13 meV per atom in nine of ten, but about one magnetic run in fifty ended in another state."}, "notes": ["A learned potential took the relaxation's first steps, and DFT finished it. No distortion of lower symmetry was looked for, except any that an order of spins or orbitals brings, so the crystal may be unstable against one.", "The values with spin–orbit coupling rest on a further run, with no atom moved and the spins started along c. All the others leave it out.", "The hull is built from a list of measured and predicted phases of these elements, in the same method. Most of those were relaxed by a learned potential and then loosely by DFT, which in a few left the potential's cell as it was.", "In our tests the cohesive energies of 22 transition metals missed by 0.4 eV per atom on average, and a compound carries its elements' errors in proportion.", "The states at the Fermi level are averaged over about 0.1 eV.", "A label such as Te1 counts that element's sites, in the structure's order.", "The formation energy is relative to antiferromagnetic bcc Cr, bcc V and trigonal Te.", "Our list of phases has no other structure of this formula, so none was compared.", "r²SCAN+rVV10 can give a metal moments that are too large, or that the real one lacks, and can choose the wrong order."], "caution": "Some of these results are doubtful; see the notes after them.", "values": {"formation_energy_eV_per_atom": -0.388, "energy_above_hull_meV_per_atom": 50, "cohesive_energy_eV_per_atom": 3.44, "band_gap_eV": 0.0, "states_at_fermi_level_per_eV_per_atom": 0.37, "unenhanced_sommerfeld_coefficient_mJ_per_K2_per_mol_of_atoms": 0.88, "density_g_per_cm3": 6.53, "volume_Å3_per_atom": 26.01, "magnetic_order": "antiferromagnetic", "kind_of_order_is_decided_in_this_method": false, "net_moment_μB_per_formula_unit": 0.0, "formation_energy_with_spin_orbit_eV_per_atom": -0.388, "band_gap_with_spin_orbit_eV": 0.0, "states_at_fermi_level_with_spin_orbit_per_eV_per_atom": 0.41, "dimensions_of_bonding": 2, "is_polar": false, "nearest_neighbours_Å": {"Cr–Te": 2.69, "V–Te": 2.69}, "neighbours": {"Cr": "6 Te (1 at 2.69, 4 at 2.70 and 1 at 2.72 Å) [CrTe₆ octahedron, angles 87 to 94°]", "V": "6 Te (2 at 2.69 and 4 at 2.72 Å) [VTe₆ octahedron, angles 87 to 93°]", "Te1": "1 V at 2.69 Å and 2 Cr at 2.70 Å", "Te2": "3 Cr (2 at 2.70 and 1 at 2.72 Å)", "Te3": "1 Cr at 2.69 Å and 2 V at 2.72 Å"}, "shortest_distances_of_other_pairs_Å": {"Cr–V": 3.71, "Cr–Cr": 3.81, "V–V": 3.81}, "lowest_mixture_of_other_formulas": [{"formula": "Cr5Te8", "space_group": "C2/m", "share_of_atoms": 0.578, "formation_energy_eV_per_atom": -0.442, "structure_is_from": "the Materials Project"}, {"formula": "VTe2", "space_group": "Pa-3", "share_of_atoms": 0.333, "formation_energy_eV_per_atom": -0.547, "structure_is_by_analogy": true}, {"formula": "Te", "share_of_atoms": 0.089}], "energy_above_that_mixture_meV_per_atom": 50}, "structure": {"cell": {"a": 14.13, "b": 3.809, "c": 9.059, "beta": 106.22}, "sites": [["Cr", "4i", 0.3382, 0, 0.6757], ["V", "2a", 0, 0, 0], ["Te", "4i", 0.0233, 0, 0.3055], ["Te", "4i", 0.3025, 0, 0.3651], ["Te", "4i", 0.3596, 0, 0.9801]], "relaxed_in": "r²SCAN+rVV10", "before_relaxation": {"source": "a calculated one from the Alexandria database", "space_group": "C2/m", "cell": {"a": 14.385, "b": 3.787, "c": 9.16, "beta": 107.8}, "sites": [["Cr", "4i", 0.3408, 0, 0.6789], ["V", "2a", 0, 0, 0], ["Te", "4i", 0.0231, 0, 0.305], ["Te", "4i", 0.2993, 0, 0.3685], ["Te", "4i", 0.3599, 0, 0.9788]]}}, "notes_on_the_results": {"notes": ["Through its 6 Te, Cr shares edges with 4 Cr and 2 V. Through its 6 Te, V shares edges with 4 Cr and 2 V.", "The strongest bonds, judged by their lengths, form layers, and the shortest contact between those is Te–Te at 3.74 Å.", "The relaxed crystal is itself among the listed phases, one from Alexandria.", "The magnetic order is undecided, since the lowest states are too close to rank with confidence."]}, "run_times": {"relaxation_and_ground_state": ["The learned potential PET-OMat, first guess at the structure, which DFT may not use (9 atoms): 8 s on 4 vCPUs (Intel Xeon).", "r²SCAN+rVV10 single point (9 atoms, 48 k-points, spin-polarised): 20 s on 4 vCPUs (AMD EPYC).", "r²SCAN+rVV10 single point, 19 runs (light settings): from 9 s (9 atoms, 225 k-points) to 84 s (36 atoms, 60 k-points, spin-polarised) on 16 vCPUs (AMD EPYC), summing to 8.5 min.", "r²SCAN+rVV10 relaxation, 4 runs (spin-polarised): from 58 s (9 atoms, 480 k-points, 4 steps) to 2.2 min (18 atoms, 240 k-points, 10 steps) on 16 vCPUs (AMD EPYC), summing to 6.0 min.", "r²SCAN+rVV10 single point with band energies (18 atoms, 240 k-points, bands at 147 k-points, spin-polarised): 79 s on 16 vCPUs (AMD EPYC).", "r²SCAN+rVV10 single point with density of states (18 atoms, 48 k-points, 384-point k-mesh for the density of states, spin-polarised): 44 s on 16 vCPUs (AMD EPYC).", "r²SCAN+rVV10+SOC single point with density of states (18 atoms, 48 k-points, 384-point k-mesh for the density of states): 2.2 min on 16 vCPUs (AMD EPYC).", "Together these used 5.0 vCPU-hours."]}}